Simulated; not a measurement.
{"formula": "K2CaNpSe4", "space_group": "P2/m", "property": "effective masses", "method": {"name": "r²SCAN+rVV10 without spin–orbit coupling or phonons, as the bare bands' conductivity masses, averaged over each edge's carriers at 300 K", "program": "The DFT code and BoltzTraP2 26.3.1", "known_error": "We have no test on magnets or on bands as narrow as its electrons', whose masses depend strongly on the functional, and whose real carriers often hop as small polarons."}, "notes": ["A carrier's mass is the harmonic mean over directions.", "The distance to the next band is the least at one k-point, among the states within 0.1 eV of the edge.", "A density-of-states mass is that of one band with both spins which would hold as many carriers.", "The moments are held in their order, which a real crystal may have lost at 300 K. Another order, even of nearly the same energy, can halve or double a heavy mass.", "Values are capped at 50 mₑ. A heavier mass is only rough, and the interpolation's noise can make it far too light.", "In reality an actinide's 5f bands are much changed by spin–orbit coupling and by correlation, which are left out, so the figures for any edge that is made of them are only a rough guide.", "Coordinates of k are in the reciprocal axes of the conventional cell.", "The remaining notes are on the crystal's structure and ground state.", "A partly filled 5f shell has several states in r²SCAN, and a calculation can end in one that is up to 0.1 eV per atom above the lowest, with another gap and another ranking of the magnetic orders.", "The ground state's moments on neptunium are the spins alone, without the orbital moments that spin–orbit coupling brings. The real moments on neptunium, and their order, may be quite different, or they may vanish.", "r²SCAN puts the filled 5f levels of neptunium too high and the empty ones too low, so the real gap may be much wider than r²SCAN's.", "r²SCAN+rVV10 can choose the wrong magnetic order, or give one to a crystal that really has none."], "caution": "Some of these results are doubtful; see the notes after them.", "structure": {"cell": {"a": 7.314, "b": 4.262, "c": 7.898, "beta": 107.84}, "sites": [["K", "1a", 0, 0, 0], ["K", "1e", 0.5, 0.5, 0], ["Ca", "1f", 0, 0.5, 0.5], ["Np", "1g", 0.5, 0, 0.5], ["Se", "2m", 0.251, 0, 0.7074], ["Se", "2n", 0.2737, 0.5, 0.2922]], "relaxed_in": "r²SCAN+rVV10", "starting_structure": "a calculated one from the Alexandria database"}, "values": {"electron_mass_mₑ": 5.6, "electron_masses_by_direction_mₑ": {"along b": 3.4, "at 2° from a": 4.4, "at 2° from the normal to the ab plane": "over 50"}, "electron_density_of_states_mass_mₑ": 5.2, "effective_density_of_conduction_states_at_300_K_per_cm3": 3e+20, "conduction_bottom_at": "zone-boundary point k = (0, 0.5, 0.5)", "distance_to_the_next_conduction_band_of_its_spin_eV": 0.0, "distance_to_the_conduction_bottom_of_the_other_spin_eV": 0.85, "hole_mass_mₑ": 1.4, "hole_masses_by_direction_mₑ": {"along b": 0.59, "along a": 3.1, "normal to the ab plane": 10}, "hole_density_of_states_mass_mₑ": 1.3, "effective_density_of_valence_states_at_300_K_per_cm3": 3.7e+19, "valence_top_at": "Γ", "distance_to_the_next_valence_band_of_its_spin_eV": 0.05, "distance_to_the_valence_top_of_the_other_spin_eV": 0.33}, "ground_state": {"method": "r²SCAN+rVV10", "program": "dft", "energy_above_hull_meV_per_atom": 0, "magnetic_order": "ferromagnetic", "kind_of_order_is_decided_in_this_method": false}, "notes_on_the_results": {"notes": ["Electrons, whose edge lies at the zone-boundary point k = (0, 0.5, 0.5): 3.35 mₑ along b, 4.42 at 2° from a and 70 at 2° from the normal to the ab plane, with a harmonic mean of 5.57. Their density-of-states mass, that of one band with both spins which would hold as many carriers as all their valleys do, is 5.19 mₑ. At the edge's own wavevector, the next band of its spin lies 0.04 eV higher. Among the states within 0.1 eV of the edge, that vertical distance falls to zero. The other spin's edge lies about 0.85 eV higher.", "The gap of these bands, 1.02 eV, is well under HSE06's, 1.95, so their edges may be other states than the real ones, or have other shapes.", "The remaining notes are on the crystal's structure and ground state.", "The magnetic order is undecided, since the states that were compared may fill their orbitals differently."]}, "run_times": {"this_property": ["r²SCAN+rVV10 single point with band energies, 6 runs (8 atoms, 168 k-points, spin-polarised): from 61 s (bands at 72 k-points) to 2.8 min (bands at 320 k-points) on 16 vCPUs (Intel Xeon), summing to 14 min.", "BoltzTraP2, band interpolation and Boltzmann transport (8 atoms, 8 bands, 585 irreducible k-points): 8 s on 4 vCPUs (Intel Xeon).", "Together these used 3.7 vCPU-hours."]}}